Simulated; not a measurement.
{"property": "binding of a point defect to a dislocation", "host": "Si", "host_structure": "diamond-cubic", "dislocation": "90° Shockley partial", "burgers_vector": "1/6⟨112⟩, 2.22 Å long", "line": "⟨110⟩", "glide_plane": "{111}", "form": "glide set, with the single-period reconstruction, which in r²SCAN lies 0.06 eV/Å above the lowest form found", "defect": "Zr in place of Si", "series": ["Substitutes for Si, and its vacancy, at the 90° Shockley partial (single period) in Si, by defect", "Zr in place of Si at the dislocations of Si, by dislocation", "Substitutional Zr at the 90° Shockley partial (single period) in diamond-cubic elements, by host"], "definition": "The defect's energy in the perfect crystal less that at its best place found at the core, each over the same cell without it, so that a positive value means attraction. The defect is defined by the atoms added and removed, and may take any shape. The main value has the Fermi level at the middle of each method's own gap, and on each side the charge that HSE06 makes stable there, among those found. The cores' own bands keep their filling.", "cell": "A periodic cell of 576 atoms, 15.4 Å long along the line, has two straight dislocations of opposite sign, joined by a ribbon of intrinsic stacking fault. Each lies 19 Å from the nearest other, and the cell was strained to cancel its mean stress, except along the line. One dislocation takes the defect.", "method": "Plane-wave PAW DFT in our DFT code, at 0 K, with no vibrations or spin–orbit coupling. Every run has a cutoff of 330 eV (the middle of its fade, and below the program's default for many elements) and Gaussian smearing of 0.01 eV. r²SCAN relaxed the structures, at its own lattice. The values in HSE06 and a dielectric-dependent r²SCAN hybrid (8.5% exact exchange, which is 1/ε∞ in r²SCAN) are single points on those. Each supercell's energy follows our DFT code's search for lower electronic states, magnetic ones included. The reference is a perfect supercell of 576 atoms with the same length along the line. Forces are under 0.02 eV/Å, at the k-point (¼, ¼, ¼). Charged cells have Kumagai and Oba's correction, with r²SCAN's static permittivity (a mean of 11.7), and the two cells are aligned by the potential at the atoms farthest from the cores. A charge counts only where our own test finds its carriers bound to the defect, and not spread through the cell or along a core. A carrier that only a hybrid's own relaxation would trap is missed.", "search": "At the core the learned potential PET-MAD made 64 relaxations, from unlike sites and from random leaps. At each charge of the main search another learned potential relaxed 44 starts. DFT relaxed 18 structures: the lowest of those and some sites picked for their strain or bonding, and at other charges its own lowest and some with a bond opened. The perfect crystal was searched likewise, with 6 in DFT.", "known_errors": "This kind of calculation missed its small check against measurements. In Si, r²SCAN binds neutral O 44% and neutral B 90% more strongly than measured, and neutral Au 53% more weakly, though measurements average over sites. A weaker check of sites, mostly against images of nitride alloys, passed with 9 of 10: in eight cases in GaN, AlN and diamond (four from one experiment) r²SCAN puts the solute on the observed side of the core, as its size alone would, and in GaN it picks the dislocation that gathers more Al, but not the one that gathers more Mg. Binding energies in other hosts, and the charge levels, are unchecked. In 15 repeats, a cell with 1.8 times the atoms changed r²SCAN's binding by 0.025 eV (3%) on average, and by up to 0.08 eV (20%) for a charged dopant in GaAs. In 5, a longer line changed it by 0.016 eV (1%) on average. In 29 random cases, two searches from different seeds, one twice as wide and neither with exchanges of atoms, gave main values within 0.05 eV in 25. For a vacancy and an interstitial in SiC they differed by 0.6 and 0.7 eV (19 and 66%). In 6 cases the energy at some charge differed by over 0.1 eV, so the other charges and the levels are less sure. On 67 bindings in 14 semiconductors, r²SCAN in VASP differed by 0.024 eV (2%) on average, and at most by 0.18 eV (43%), for Cu in InP. That leaves out five in which VASP ended in another spin state, and those in which it gave no value. In 58 tests of r²SCAN, PBEsol and RPBE on small cells, these settings gave forces within 0.5% of those at 600 eV with the default cores.", "charge": {"at_the_core": 0, "in_the_perfect_crystal": 0}, "binding_energy_eV": {"r²SCAN": 1.99, "HSE06": 2.05, "dielectric-dependent r²SCAN hybrid": 1.99}, "agreement": "All find attraction. They span 0.06 eV, or 3% of their mean size.", "by_charge": {"+2": {"r²SCAN at the core": "leaves holes in a band", "r²SCAN in the perfect crystal": "8 Si at 2.58–3.22 Å, 0.0 μB, and metastable, as freeing carriers to a band gains 0.40 eV"}, "+1": {"r²SCAN at the core": "not calculated", "r²SCAN in the perfect crystal": "leaves holes in a band"}, "0": {"r²SCAN at the core": "10 Si at 2.59–3.21 Å, 0.0 μB", "r²SCAN in the perfect crystal": "7 Si at 2.54–3.16 Å, 0.0 μB", "binding_eV": {"r²SCAN": 1.99, "HSE06": 2.05}}, "−1": {"r²SCAN at the core": "10 Si at 2.61–3.14 Å, 1.0 μB", "r²SCAN in the perfect crystal": "not calculated"}, "−2": {"r²SCAN at the core": "7 Si at 2.60–3.17 Å, 0.0 μB", "r²SCAN in the perfect crystal": "leaves electrons in a band"}}, "charge_levels": {"about": "Transitions between the charges that count, in eV above the perfect crystal's valence edge, so with no shallow, hydrogen-like ones. HSE06 has only the charges that r²SCAN makes stable in or near its gap, at the core or in the crystal. The core's are given only within the window in which the clean core stays neutral, as judged by the clean array's bands and by opening a bond to trap two carriers.", "r²SCAN": {"crystal's_gap": 0.77, "in_the_perfect_crystal": "none found", "window": [0.08, 0.59], "at_the_core": "none found", "binding_eV_with_the_Fermi_level_at_the_window's_ends": [1.99, 1.99]}, "HSE06": {"crystal's_gap": 1.15, "in_the_perfect_crystal": "none found", "window": [0.1, 0.98], "at_the_core": {"0/−2": 0.9}, "binding_eV_with_the_Fermi_level_at_the_window's_ends": [2.05, 2.2]}}, "by_place": {"about": "r²SCAN's binding at each unlike place that it relaxed, with the charge 0 there and in the perfect crystal.", "columns": ["x from the core's middle (Å)", "y", "the clean site's volume (% over the crystal's)", "nearest atoms", "binding (eV)"], "rows": [[0.7, 0.6, -1.2, "10 Si at 2.59–3.21 Å", 1.99], [0.6, -0.6, -1.2, "7 Si at 2.59–3.10 Å", 1.77], [-0.5, 0.5, 0.0, "8 Si at 2.58–3.19 Å", 1.61], [-2.4, 0.7, 1.1, "6 Si at 2.59–3.16 Å", 1.47], [1.7, -0.2, 0.8, "7 Si at 2.62–3.21 Å", 1.47], [0.3, 3.7, 6.3, "5 Si at 2.60–3.21 Å", 0.81], [-0.4, -2.8, -6.1, "6 Si at 2.49–2.92 Å", -0.01], [-8.3, 9.9, 0.0, "4 Si at 2.60–2.61 Å", -0.05, "between the dislocations"]]}, "structures_in_r²SCAN": {"about": "Of the main states. Atoms are given in Å from the guest, with z along the line, and at the core y normal to {111}. The crystal's nearest neighbours are 2.36 Å apart. A Löwdin charge depends on its basis, and suits only a comparison of the two places.", "clean_core": {"period_ang": 3.85, "in_7.70_ang_of_line": {"rings_of_3_4_5_or_7_atoms": {"5": 2, "7": 6}, "atoms_without_their_four_usual_neighbours": {}}, "shortest_and_longest_bonds_ang": {"Si–Si": [2.31, 2.45]}, "least_and_greatest_bond_angle_deg": [97, 134]}, "at_the_core": {"ang_from_the_core's_middle": 0.9, "side": "away from the extra half-plane (stretched)", "clean_site's_Voronoi_volume_percent_over_the_crystal's": -1.2, "clean_site's_neighbours": {"Si": 4}, "electron's_potential_energy_at_the_clean_site_over_the_far_atoms'_eV": -0.08, "nearest_atoms": "10 Si at 2.59–3.21 Å", "ang_off_its_site": 1.31, "host_atoms_that_moved_over_0.3_bonds": 0, "Lowdin_charge_e": 0.5, "moment_added_to_the_cell_muB": 0.0, "atoms": ["Zr 0.00 0.00 0.00", "Si 1.94 -0.20 -1.71", "Si 1.38 -0.30 2.23", "Si -1.77 -1.08 1.67", "Si -2.76 -0.22 -0.37", "Si -0.01 2.88 -0.01", "Si 0.91 -2.87 0.00", "Si 1.17 2.10 1.99", "Si -1.68 -1.11 -2.39", "Si 1.24 2.13 -1.94", "Si -2.39 2.14 -0.14", "Si 0.61 -1.07 -3.37"]}, "in_the_perfect_crystal": {"nearest_atoms": "7 Si at 2.54–3.16 Å", "ang_off_its_site": 0.89, "host_atoms_that_moved_over_0.3_bonds": 0, "Lowdin_charge_e": 0.62, "moment_added_to_the_cell_muB": 0.0, "relaxation_volume_from_the_cell's_pressure_ang3": 6.6, "atoms": ["Zr 0.00 0.00 0.00", "Si 1.29 0.17 -2.19", "Si 1.29 0.17 2.19", "Si -2.54 0.18 0.00", "Si 0.00 2.86 0.00", "Si -2.26 -2.20 0.00", "Si 1.14 -2.21 1.96", "Si 1.14 -2.21 -1.96", "Si -1.11 -2.99 -1.92", "Si -1.11 -2.99 1.92", "Si 2.23 -2.99 0.00", "Si -0.01 0.91 -3.95", "Si -0.01 0.91 3.95", "Si -3.44 0.91 -2.00", "Si -3.44 0.91 2.00", "Si 3.47 0.91 1.97", "Si 3.47 0.91 -1.97"]}}, "run_times": ["r²SCAN relaxation of the host alone in the dipole's cell, with a search for lower electronic states, in our DFT code (576 atoms): 340 s on 32 vCPUs (AMD EPYC).", "a search of a defect's sites and shapes, with the learned potential PET-MAD, 2 runs (576 atoms): 369 to 390 s each on 16 vCPUs (AMD EPYC).", "r²SCAN relaxation of the defect in the dipole's cell, with a search for lower electronic states, in our DFT code, 18 runs (576 atoms): 44 to 136 s each on one H100.", "relaxations with a learned potential, and not DFT, 8 runs (576 atoms): 4 to 14 s each on one shared H100.", "r²SCAN relaxation of the host after the guest has left, in the dipole's cell, with a search for lower electronic states, in our DFT code (576 atoms): 30 s on one H100.", "HSE06 single point of the defect in the dipole's cell, with a search for lower electronic states, in our DFT code, 2 runs (576 atoms): 58 to 59 s each on one H100.", "HSE06 single point of the host alone in the dipole's cell, with a search for lower electronic states, in our DFT code (576 atoms): 47 s on one H200.", "r²SCAN relaxation of carriers that the clean core traps, in the dipole's cell, with a search for lower electronic states, in our DFT code, 2 runs (576 atoms): 328 to 1,663 s each on 32 vCPUs (AMD EPYC).", "dielectric-dependent r²SCAN hybrid single point of the defect in the dipole's cell, with a search for lower electronic states, in our DFT code (576 atoms): 72 s on one H100.", "dielectric-dependent r²SCAN hybrid single point of the host alone in the dipole's cell, with a search for lower electronic states, in our DFT code (576 atoms): 59 s on one H200.", "r²SCAN relaxation of the host alone in the perfect supercell, with a search for lower electronic states, in our DFT code (576 atoms): 321 s on 32 vCPUs (AMD EPYC).", "r²SCAN relaxation of the defect in the perfect supercell, with a search for lower electronic states, in our DFT code, 6 runs (576 atoms): 43 to 61 s each on one H100.", "HSE06 single point of the defect in the perfect supercell, with a search for lower electronic states, in our DFT code, 2 runs (576 atoms): 57 s each on one H100.", "HSE06 single point of the host alone in the perfect supercell, with a search for lower electronic states, in our DFT code (576 atoms): 47 s on one H100.", "dielectric-dependent r²SCAN hybrid single point of the defect in the perfect supercell, with a search for lower electronic states, in our DFT code (576 atoms): 70 s on one H100.", "dielectric-dependent r²SCAN hybrid single point of the host alone in the perfect supercell, with a search for lower electronic states, in our DFT code (576 atoms): 56 s on one H200."]}